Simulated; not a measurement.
{"property": "adsorption energy", "adsorbate": "CO", "adsorbate_name": "carbon monoxide", "adsorbate_formula": "CO", "surface": "bare α-Al₂O₃(1-102)", "series": ["Adsorption of CO on bare Al₂O₃, changing its form and face", "Adsorption of CO on α-Al₂O₃(1-102), changing how the surface is ended"], "definition": "The energy of the slab with one adsorbate, less those of the relaxed clean slab and the free adsorbate, so that a negative one means binding. It has no zero-point, thermal or spin–orbit term.", "method": "Plane-wave PAW DFT, with a dipole correction and Gaussian smearing of 0.01 eV, extrapolated to none. r²SCAN+rVV10 relaxed the slabs at a cutoff of 570 eV with the Γ point. rev-vdW-DF2, RPBE-D3, HSE06-D3 and ωB97M-V are self-consistent single points on those structures, at 510 eV (570 for ωB97M-V). D3 is the dftd3 library's, with zero damping for RPBE and Becke–Johnson damping for HSE06. The free adsorbate is in a box, at Γ. The DFT code's cutoffs are the middle of a smooth edge, and its single points have its search for lower electronic states. The slab's runs have no spin, and that with the adsorbate was tested for a magnetic state.", "slab": "The slab was cut from the bulk crystal, with 3 layers of five planes, of which the lowest is held. Its back is bare and relaxed. Its cell has 90 O and 60 Al, and one adsorbate on one side, which is 0.82 per nm².", "search": "The learned potential PET-MAD with D3 proposed poses from 80 starts and 24 further moves. DFT took a few steps in 9 trials, and went on to relax 2. The search was for the whole molecule, and didn't look for its reactions, whose products may lie much lower. Starts were put in contact, so a barrier may lie between the gas and a structure here.", "known_errors": "Against 25 measured energies of small molecules on bare MgO, TiO₂ and ZnO, r²SCAN+rVV10 passed our check. It missed them by 0.12 eV on average (20% of their mean), always binding too strongly, and changes between like cases by 0.08 eV (23%). The other methods' errors in the energies were 9% in rev-vdW-DF2, 17% in RPBE-D3, 24% in HSE06-D3 and 19% in ωB97M-V. In 76 adsorptions of molecules on silicon and, less often, its oxide and nitride, mostly weak ones, the mean differences from our values corrected to CCSD(T) were 8% (0.05 eV) for r²SCAN+rVV10, 10% for rev-vdW-DF2, 12% for ωB97M-V, 15% for RPBE-D3 and 17% for HSE06-D3. In 70 random cases, two searches that were at least as thorough as this one differed by over 0.05 eV in five (by up to 1.2 eV, or about 50%), and in a sixth only one of them found a minimum with the molecule whole. So a lower structure is missed in a few per cent or more. In 25 cases, 1.3 to 2 times the area moved the energy by 0.02 eV on average (1%), and 0.19 at most. In 27 cases on nine crystalline faces, a slab half as thick again moved it by 0.01 eV on average (1%) and 0.08 at most, but on rutile TiO₂(110) the thickness moved it by up to 0.3 eV (12%).", "adsorption_energy_eV": {"r²SCAN+rVV10": -0.72, "rev-vdW-DF2": -0.65, "RPBE-D3": -0.6, "HSE06-D3": -0.69, "ωB97M-V": -0.62}, "agreement": "The 5 functionals agree on the sign. They span 0.12 eV, or 17% of r²SCAN+rVV10's value.", "log10_of_the_desorption_rate_per_s": {"about": "Only an estimate, which takes the binding energy for the barrier. Its prefactor of 1e15 per second is assumed, and could be off by two or three powers of ten. Each 0.1 eV of error in the energy is about another, and r²SCAN+rVV10 mostly binds too strongly, so the true rate is probably higher, and may lie outside the range. A reaction may come first.", "150 °C": {"r²SCAN+rVV10": 6, "range_over_the_functionals": [6, 8]}, "300 °C": {"r²SCAN+rVV10": 9, "range_over_the_functionals": [9, 10]}}, "in_r²SCAN+rVV10": {"geometry": {"about": "A bond here is a distance within 0.4 Å of the sum of two covalent radii, or 0.3 Å with H.", "binding": "Its C is bonded to 1 Al of the surface.", "bonds_to_the_surface": {"adsorbate C to surface Al (which had bonds to 5 O)": {"ang": [2.17], "bond_index_ICOBI": [0.45]}}, "height_of_its_lowest_C_over_the_outermost_O_ang": 1.65, "its_most_changed_bonds_free_and_adsorbed_ang": {"C–O": [[1.126, 1.121]]}, "largest_move_in_the_slab_but_for_H_ang": {"Al": 0.1}, "shortest_distance_to_its_periodic_images_ang": 10.51}, "parts_of_the_energy_eV": {"straining_the_slab": 0.08, "straining_the_adsorbate": 0.0, "joining_the_two_in_those_shapes": -0.8}, "rVV10's_term_within_the_whole_eV": -0.13, "bader_charges_e": {"net_on_the_adsorbate's_atoms": -0.04, "at_its_closest_bonds_before_and_after": {"adsorbate C": [1.21, 1.11], "surface Al (which had bonds to 5 O)": [2.58, 2.59]}}, "dipole_of_the_free_adsorbate_debye": 0.18, "shift_of_the_vacuum_level_on_adsorption_eV": -0.24, "vibrations": {"about": "Harmonic and unscaled. The slab is fixed but for atoms bonded to the adsorbate (unless 6.5 or more times as heavy as their partner), so some modes are partly the slab's. The zero-point change is with all of it fixed. The adsorbed list has only modes with over 12% of their kinetic energy on the adsorbate. Modes against the surface are rough, and those under 100 cm⁻¹ aren't listed.", "free_per_cm": [2196], "adsorbed_per_cm": [2237, 329, 311, 192], "change_of_zero_point_energy_on_adsorption_eV": 0.06}, "other_relaxed_structures": [{"binding": "Its O is bonded to 1 Al of the surface.", "closest_bonds": ["adsorbate O to surface Al (which had bonds to 5 O), 2.19 Å"], "energy_from_the_same_zero_eV": -0.32}], "structure": {"about": "In Å, from the slab's nearest atom, with z along the outward normal.", "cell_ang": [[10.798, 0.0, 0.0], [0.674, 11.272, 0.0], [0.0, 0.0, 26.0]], "adsorbate": ["C -0.73 0.57 1.96", "O -1.07 0.79 3.01"], "nearest_atoms_of_the_slab": ["Al 0.00 0.00 0.00", "O -0.22 1.80 -0.63", "O -0.22 -1.80 0.32", "O -2.43 2.32 0.32", "O -1.90 -0.23 -0.61", "O 1.75 0.07 0.32", "Al -1.09 3.50 -0.11", "Al -2.00 1.47 -1.38", "Al -3.53 -1.02 -0.10", "O 2.21 2.72 0.31"]}}, "orbital_levels_from_the_vacuum_eV": {"about": "A thin slab's edges differ from a thick crystal's, and may be those of either face. An empty level within 1.2 eV of the vacuum is left out.", "r²SCAN+rVV10": {"clean_slab_over_the_whole_zone": {"highest_filled": -6.55, "lowest_empty": -1.76}, "free_adsorbate": {"highest_filled": -9.43, "lowest_empty": -1.61}, "with_the_adsorbate_on_the_mesh": {"highest_filled": -6.33, "lowest_empty": -2.72, "shares_of_those_on_the_adsorbate": [0.0, 0.88]}}, "HSE06": {"clean_slab_over_the_whole_zone": {"highest_filled": -7.35, "lowest_empty": -1.57}, "free_adsorbate": {"highest_filled": -10.32}, "with_the_adsorbate_on_the_mesh": {"highest_filled": -7.11, "lowest_empty": -2.13, "shares_of_those_on_the_adsorbate": [0.0, 0.87]}}}, "runs_below": "They are those on the slab with its adsorbate, and any that ran out of memory. The references' had like inputs, and are left out with their warnings. The first steps were stopped after six on purpose, which the DFT code can call a failure.", "run_times": ["search for poses with the learned potential PET-MAD-S 1.6.0 and D3 (152 atoms): 1,311 s on 16 vCPUs (AMD EPYC).", "r²SCAN+rVV10 first steps from several poses in the DFT code, 3 runs (152 atoms): 506 to 1,424 s each on 8 vCPUs (Intel Xeon).", "r²SCAN+rVV10 relaxation (152 atoms): 37 s on 8 vCPUs (AMD EPYC).", "r²SCAN+rVV10 forces at displaced structures, for vibrations, in the DFT code (152 atoms): 351 s on 8 vCPUs (AMD EPYC).", "r²SCAN+rVV10 single point, 2 runs (152 atoms): 208 to 315 s each on 8 vCPUs (Intel Xeon).", "rev-vdW-DF2 and RPBE single points (152 atoms): 29 s on 8 vCPUs (AMD EPYC).", "HSE06 single point (152 atoms): 262 s on 8 vCPUs (AMD EPYC).", "ωB97M-V single point (152 atoms): 1,548 s on 8 vCPUs (Intel Xeon)."]}